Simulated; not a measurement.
{"formula": "Mn4Si7", "space_group": "P-4c2", "property": "a calculation that gave no result", "of": {"calculation": "a core-hole calculation", "settings": {"element": "Mn", "functional": "hse06"}}, "method": {"name": "a core-hole calculation in HSE06, for the crystal as relaxed in r²SCAN", "program": "dft"}, "notes": ["The remaining notes are on the crystal's structure and ground state.", "A real form can lie above another if it is made at high pressure or temperature. DFT can also misrank two forms, as r²SCAN puts rutile above anatase, and hcp Co above bcc.", "In an intermetallic compound, boride, carbide or silicide of a transition metal, the gap in r²SCAN can be too wide as well as too narrow.", "r²SCAN can choose the wrong magnetic order, or give one to a crystal that really has none."], "structure": {"cell": {"a": 5.463, "c": 17.193}, "sites": [["Mn", "2a", 0, 0, 0.25], ["Mn", "2c", 0, 0, 0], ["Mn", "4h", 0.5, 0.5, 0.1303], ["Mn", "4i", 0, 0.5, 0.0651], ["Mn", "4i", 0, 0.5, 0.3086], ["Si", "4e", 0.3339, 0.3339, 0.25], ["Si", "8j", 0.1593, 0.3219, 0.6827], ["Si", "8j", 0.1561, 0.1977, 0.3868], ["Si", "8j", 0.2282, 0.3462, 0.9604]], "relaxed_in": "r²SCAN", "starting_structure": "a measured one from the Crystallography Open Database"}, "ground_state": {"method": "r²SCAN", "program": "dft", "energy_above_hull_meV_per_atom": 18, "magnetic_order": "ferrimagnetic"}, "notes_on_the_results": {"notes": ["The supercell needed more memory than a run is given here.", "The remaining notes are on the crystal's structure and ground state.", "The crystal lies 18 meV per atom above another structure of this formula, one from our own calculations in space group C2/m."]}, "run_times": {"this_calculation": ["HSE06 single point (44 atoms, 16 k-points, spin-polarised): 2.4 min on 16 vCPUs (AMD EPYC).", "PBEsol+U DFPT permittivity and Born charges with their ground state (44 atoms, 64 k-points, further k-points of its own for the field's response, spin-polarised): 4.4 min on 16 vCPUs (AMD EPYC).", "pydefect, image-charge correction: 1 s on 4 vCPUs (AMD EPYC).", "HSE06 ΔSCF core-level binding energy from a ground state and a core-hole run, out of memory (176 atoms, 4 k-points, spin-polarised): 53 s on 16 vCPUs (AMD EPYC).", "Together these used 2.1 vCPU-hours."]}}